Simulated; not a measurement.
{"formula": "C18H14F4I2N2S2", "space_group": "P-1", "property": "spin–orbit splittings at the band edges", "method": {"name": "r²SCAN with spin–orbit coupling", "program": "dft", "known_error": "In our tests on 11 semiconductors with no atom heavier than tellurium, r²SCAN's split-off energies were typically 5% under the measured ones (in Carrier and Wei, arXiv:cond-mat/0403409), while its gaps are usually too narrow, and its spin splittings have had only one test against measurement (Sakano et al., arXiv:1205.3005)."}, "notes": ["The bands, and so the gap, were made self-consistent with spin–orbit coupling, with no atom moved.", "The crystal has an inversion, which with time reversal keeps every level twofold, so no band's spins are split.", "Coordinates of k are in the reciprocal axes of the conventional cell.", "The remaining notes are on the crystal's structure and ground state.", "In a crystal of molecules, the gap in r²SCAN+rVV10 was typically 35 to 45% narrower than by G₀W₀ in our tests."], "structure": {"cell": {"a": 6.742, "b": 7.607, "c": 10.502, "alpha": 80.87, "beta": 79.14, "gamma": 86.14}, "sites": [["C", "2i", 0.1032, 0.4766, 0.4597], ["C", "2i", 0.1931, 0.1653, 0.1777], ["C", "2i", 0.2345, 0.0859, 0.0549], ["C", "2i", 0.2869, 0.8802, 0.9229], ["C", "2i", 0.2927, 0.033, 0.8263], ["C", "2i", 0.3125, 0.7111, 0.885], ["C", "2i", 0.3229, 0.019, 0.6933], ["C", "2i", 0.3424, 0.6973, 0.7528], ["C", "2i", 0.3473, 0.8495, 0.6577], ["H", "2i", 0.0436, 0.1294, 0.2328], ["H", "2i", 0.198, 0.31, 0.1584], ["H", "2i", 0.3035, 0.1138, 0.2395], ["H", "2i", 0.3087, 0.594, 0.9592], ["H", "2i", 0.3244, 0.1366, 0.62], ["H", "2i", 0.3678, 0.8348, 0.555], ["H", "2i", 0.3622, 0.5669, 0.7223], ["N", "2i", 0.2545, 0.9158, 0.05], ["S", "2i", 0.255, 0.2205, 0.9029], ["I", "2i", 0.1815, 0.6695, 0.2818], ["F", "2i", 0.0981, 0.3121, 0.4283], ["F", "2i", 0.2465, 0.4712, 0.535]], "relaxed_in": "r²SCAN+rVV10", "starting_structure": "a measured one from the Crystallography Open Database"}, "values": {"r²SCAN_gap_without_the_coupling_eV": 3.7, "r²SCAN_gap_with_the_coupling_eV": 3.71, "valence_top_at": "near k = (0, 0.08, −0.42)", "conduction_bottom_at": "zone-boundary point k = (0.5, 0.5, 0.5)", "valence_spin_splitting_meV": 0, "valence_spin_splitting_coefficient_α_eV_Å": 0, "conduction_spin_splitting_meV": 0, "conduction_spin_splitting_coefficient_α_eV_Å": 0}, "ground_state": {"method": "r²SCAN+rVV10", "program": "dft", "energy_above_hull_meV_per_atom": 279, "magnetic_order": "none"}, "notes_on_the_results": {"notes": ["Without the coupling, the valence edge at the zone-boundary point k = (0, 0, 0.5) has three levels within 275 meV. With it, the second pair of levels there lies 192 meV lower than the first, and the third 264 meV lower. The closest fit to one threefold level has a split-off energy of 65 meV. That doesn't count as a value, since the fit misses one of the levels by 22 meV.", "Without the coupling, the conduction edge isn't a threefold level that lies clear of the other bands, so it gets no split-off energy."]}, "run_times": {"this_property": ["r²SCAN single point, 2 runs (42 atoms): 12 s (18 k-points) and 13 s (84 k-points) on 16 vCPUs.", "r²SCAN single point with band energies, 3 runs (42 atoms, 18 k-points): from 5 s (bands at 15 k-points) to 19 s (bands at 108 k-points) on 16 vCPUs (AMD EPYC), summing to 35 s.", "r²SCAN+SOC single point with band energies (42 atoms, 18 k-points, with a search for the band edges over many further k-points): 16 s on 16 vCPUs (AMD EPYC).", "Together these used 20 vCPU-minutes."]}}